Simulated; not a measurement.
{"formula": "TlBeB3O6", "space_group": "Pna2_1", "property": "electric field gradients and quadrupole couplings", "method": {"name": "r²SCAN", "program": "dft", "known_error": "In our tests on 74 crystals, 83 quadrupole couplings of various elements lay typically 10% from the measured ones, and within 25% four times in five, though small ones can be far off."}, "notes": ["The gradients are for atoms at rest. Vzz is the tensor's principal value of largest size. A coupling is the size of eQVzz/h, for the isotope's tabulated quadrupole moment Q (Stone, IAEA, INDC(NDS)-0833, 2021). A site's number counts its element's sites in the structure's order.", "Spin–orbit coupling is left out, which can move the gradients at and beside Tl. In our tests it moved some heavy elements' by next to nothing, and Bi's in Bi₂Se₃ by over half.", "We haven't compared a gradient at Tl with measurement, so the known error doesn't cover it.", "The remaining notes are on the crystal's structure and ground state.", "The gap in r²SCAN is typically 20 to 30% too narrow, by our tests.", "With spin–orbit coupling a gap in r²SCAN is usually too narrow, so it needn't be nearer the real one than the gap without."], "caution": "Some of these results are doubtful; see the notes after them.", "structure": {"cell": {"a": 9.88, "b": 12.314, "c": 4.373}, "sites": [["Tl", "4a", 0.1386, 0.0749, 0], ["Be", "4a", 0.0879, 0.5331, 0.1082], ["B", "4a", 0.0591, 0.3333, 0.2865], ["B", "4a", 0.1028, 0.7402, 0.1544], ["B", "4a", 0.24, 0.3757, 0.9261], ["O", "4a", -0.0049, 0.2476, 0.4263], ["O", "4a", 0.0297, 0.4387, 0.3469], ["O", "4a", 0.1305, 0.6436, 0.2772], ["O", "4a", 0.1601, 0.8384, 0.2338], ["O", "4a", 0.1601, 0.3016, 0.0847], ["O", "4a", 0.2203, 0.4827, 0.9508]], "relaxed_in": "r²SCAN", "starting_structure": "a guess, made by putting other elements into another crystal's structure, and relaxing or resizing it with learned potentials"}, "values": {"sites": {"Tl": {"Vzz_1e21_V_per_m2": 9.71, "asymmetry": 0.61}, "Be": {"Vzz_1e21_V_per_m2": -0.193, "asymmetry": 0.65, "isotope": "9Be", "quadrupole_coupling_size_MHz": 0.247, "highest_NQR_line_MHz": 0.132}, "B1": {"Vzz_1e21_V_per_m2": 2.6, "asymmetry": 0.12, "Vzz_axis": "at 89° to its shortest bond (to O)", "isotope": "11B", "quadrupole_coupling_size_MHz": 2.56, "highest_NQR_line_MHz": 1.28}, "B2": {"Vzz_1e21_V_per_m2": 2.54, "asymmetry": 0.32, "Vzz_axis": "at 89° to its shortest bond (to O)", "isotope": "11B", "quadrupole_coupling_size_MHz": 2.5, "highest_NQR_line_MHz": 1.27}, "B3": {"Vzz_1e21_V_per_m2": 2.56, "asymmetry": 0.41, "Vzz_axis": "at 90° to its shortest bond (to O)", "isotope": "11B", "quadrupole_coupling_size_MHz": 2.52, "highest_NQR_line_MHz": 1.29}, "O1": {"Vzz_1e21_V_per_m2": 7.91, "asymmetry": 0.46, "isotope": "17O", "quadrupole_coupling_size_MHz": 4.9, "highest_NQR_line_MHz": 1.41}, "O2": {"Vzz_1e21_V_per_m2": 5.73, "asymmetry": 0.39, "isotope": "17O", "quadrupole_coupling_size_MHz": 3.55, "highest_NQR_line_MHz": 1.03}, "O3": {"Vzz_1e21_V_per_m2": 5.29, "asymmetry": 0.84, "isotope": "17O", "quadrupole_coupling_size_MHz": 3.27, "highest_NQR_line_MHz": 0.889}, "O4": {"Vzz_1e21_V_per_m2": 9.38, "asymmetry": 0.65, "isotope": "17O", "quadrupole_coupling_size_MHz": 5.81, "highest_NQR_line_MHz": 1.63}, "O5": {"Vzz_1e21_V_per_m2": 7.95, "asymmetry": 0.35, "isotope": "17O", "quadrupole_coupling_size_MHz": 4.92, "highest_NQR_line_MHz": 1.44}, "O6": {"Vzz_1e21_V_per_m2": -4.62, "asymmetry": 0.99, "isotope": "17O", "quadrupole_coupling_size_MHz": 2.86, "highest_NQR_line_MHz": 0.757}}}, "ground_state": {"method": "r²SCAN", "program": "dft", "energy_above_hull_meV_per_atom": 0, "magnetic_order": "none"}, "notes_on_the_results": {"notes": ["By Löwdin's projections, B1's p orbital along the axis of Vzz holds 0.50 electrons, and the two across it 0.61 each on average; B2's p orbital along the axis of Vzz holds 0.51 electrons, and the two across it 0.62 each on average; B3's p orbital along the axis of Vzz holds 0.51 electrons, and the two across it 0.62 each on average. These counts move charge from anions to cations, so they compare only between sites with like neighbours, and to about 0.03 electron. In our tests an imbalance of under 0.2 electron followed the gradient poorly.", "Where the asymmetry is near 1, Vzz's sign and axis say little."]}, "run_times": {"this_property": ["r²SCAN single point with electric field gradients (44 atoms, 84 k-points): 10 s on 16 vCPUs (AMD EPYC).", "r²SCAN single point (44 atoms, 84 k-points): 60 s on 16 vCPUs (Intel Xeon).", "Together these used 19 vCPU-minutes."]}}